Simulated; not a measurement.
{"formula": "TlCaSCl", "space_group": "R3m", "property": "band gap", "method": {"name": "HSE06, without phonons or spin–orbit coupling, but for the values that name the coupling", "program": "dft", "known_error": "In our tests on 150 semiconductors to which it gave 1 to 4 eV, HSE06 missed the measured gap by 0.3 eV on average, and was up to about 1 eV too narrow in ionic ones."}, "notes": ["The change that spin–orbit coupling makes to the gap is from HSE06 made self-consistent with it.", "In our tests on five halides of Tl or Pb, HSE06's gap with the coupling was 0.4 to 1.0 eV narrower than the measured one.", "Coordinates of k are in the reciprocal axes of the conventional cell."], "values": {"band_gap_eV": 3.27, "gap_type": "indirect", "valence_top_at": "zone-boundary point k = (0, 0, 1.5)", "conduction_bottom_at": "zone-boundary point k = (0.5, 0, 0.5)", "least_direct_gap_eV": 3.85, "least_direct_gap_at": "zone-boundary point k = (0, 0, 1.5)", "band_gap_with_spin_orbit_eV": 3.14, "least_direct_gap_with_spin_orbit_eV": 3.73}, "structure": {"cell": {"a": 4.041, "c": 23.308}, "sites": [["Tl", "3a", 0, 0, 0], ["Ca", "3a", 0, 0, 0.1887], ["S", "3a", 0, 0, 0.5868], ["Cl", "3a", 0, 0, 0.7892]], "relaxed_in": "r²SCAN+rVV10", "starting_structure": "a calculated one from the Alexandria database"}, "ground_state": {"method": "r²SCAN+rVV10", "program": "dft", "energy_above_hull_meV_per_atom": 20, "band_gap_eV": 2.82, "band_gap_with_spin_orbit_eV": 2.68, "magnetic_order": "none"}, "run_times": {"this_property": ["HSE06 single point with band energies, 2 runs (4 atoms): 5 s (32 k-points, bands at 1 k-point) and 8 s (100 k-points, bands at 3 k-points) on 16 vCPUs.", "HSE06+SOC single point with band energies (4 atoms, 32 k-points, bands at 1 k-point): 28 s on 16 vCPUs (Intel Xeon).", "Together these used 11 vCPU-minutes."]}}